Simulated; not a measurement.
{"formula": "Sr4Mg3Ag", "space_group": "P4/mmm", "property": "surface energy and work function", "of": {"face": "(0 0 1)", "terminations": ["Sr, with Ag at 1.86 Å beneath it as cut", "Mg, with Sr at 2.12 Å, Mg at 4.26 Å, Sr at 6.41 Å and Mg at 8.53 Å beneath it as cut"]}, "method": {"name": "r²SCAN on a slab", "program": "dft", "known_error": "In our r²SCAN tests, work functions were 0.2 eV too low on average and up to 0.7 (37 faces of 16 crystals), and five elements' mean surface energies within 21% of measurement; compounds' are untested."}, "notes": ["The surface stress is rough: in our test on one face of a metal, it went from 0.8 to 1.9 N/m with the mesh and the thickness.", "The cut breaks 23.8 Sr–Mg (3.63 Å) bonds per nm², for the two new faces together.", "The slab's two sides differ, so its energy and stress are their means, and any pair of numbers is in the order of the terminations.", "The slab is bare and stoichiometric. A learned potential (PET-OMat) chose its cut and starting positions, from which r²SCAN relaxed it, with its middle held. A reconstruction may have been missed, and no other thickness was tried."], "structure": {"cell": {"a": 4.098, "c": 16.629}, "sites": [["Sr", "2g", 0, 0, 0.1291], ["Sr", "2g", 0, 0, 0.3879], ["Mg", "1c", 0.5, 0.5, 0], ["Mg", "2h", 0.5, 0.5, 0.2564], ["Ag", "1d", 0.5, 0.5, 0.5]], "relaxed_in": "r²SCAN", "starting_structure": "a calculated one from the Alexandria database", "slab": {"atoms": 8, "thickness_A": 16.6, "surface_cell": {"a": 4.1, "b": 4.1, "gamma": 90.0}}}, "values": {"mean_surface_energy_J_per_m2": 0.62, "work_function_eV": [2.86, 3.31], "mean_tensile_surface_stress_averaged_over_directions_N_per_m": 0.6, "outer_atoms_move_out_from_slab_middle_A": [{"Sr": -0.03}, {"Mg": 0.1}]}, "ground_state": {"method": "r²SCAN", "program": "dft", "energy_above_hull_meV_per_atom": 57, "magnetic_order": "none"}, "notes_on_the_results": {"notes": ["Another cut of this face gives 0.63 J/m², as the mean of its two sides.", "Another cut of this face gives 0.58 J/m²."]}, "run_times": {"this_property": ["The learned potential PET-OMat, first guess at the structure, which DFT may not use (8 atoms): 8 s on 4 vCPUs (AMD EPYC).", "The learned potential PET-OMat, screening and relaxations of candidate slabs, 3 runs (at most 112 atoms): from 36 s (1 face) to 3.5 min (15 faces) on 16 vCPUs, summing to 4.7 min.", "r²SCAN relaxation in a fixed cell, 4 runs (cell with vacuum): from 74 s (16 atoms, 45 k-points, 4 steps) to 8.6 min (24 atoms, 27 k-points, 9 steps) on 16 vCPUs, summing to 19 min.", "r²SCAN relaxation in a fixed cell, 2 runs (8 atoms, 81 k-points, cell with vacuum, 3 steps): 66 to 74 s each on 4 vCPUs.", "r²SCAN single point, 7 runs: from 25 s (8 atoms, 896 k-points) to 1.8 min (24 atoms, 56 k-points, cell with vacuum) on 16 vCPUs, summing to 7.3 min.", "r²SCAN single point, 3 runs (8 atoms): from 41 s (784 k-points) to 48 s (196 k-points, cell with vacuum) on 4 vCPUs (Intel Xeon), summing to 2.2 min.", "Together these used 8.6 vCPU-hours.", "These runs were for 6 cuts of its faces together."]}}